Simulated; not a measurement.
{"formula": "CeAgO(AsO4)", "space_group": "C2/c", "property": "relaxed structure and formation energy", "method": {"name": "r²SCAN", "program": "dft", "known_error": "On oxides and halides in our tests, it missed measured formation enthalpies by 0.07 eV per atom and volumes by 1% on average. Its competing phases and elements may have used any of our builds. Put on one zero, their energies agreed within 0.13 meV per atom in nine of ten, but about one magnetic run in fifty ended in another state."}, "notes": ["The hull is built from a list of measured and predicted phases of these elements, in the same method. Most of those were relaxed by a learned potential and then loosely by DFT, which in a few left the potential's cell as it was.", "In our tests the cohesive energies of 22 transition metals missed by 0.4 eV per atom on average, and a compound carries its elements' errors in proportion.", "A label such as O1 counts that element's sites, in the structure's order.", "The formation energy is relative to fcc Ag, fcc Ce, black As (not its usual form) and O₂ molecules.", "Our list of phases has no other structure of this formula, so none was compared.", "r²SCAN puts Cu's and Ag's filled d levels too high, so such a compound's gap is typically 0.8 to 1.5 eV too narrow, and can close."], "values": {"formation_energy_eV_per_atom": -1.994, "energy_above_hull_meV_per_atom": 35, "cohesive_energy_eV_per_atom": 4.98, "band_gap_eV": 1.64, "gap_is_direct": false, "least_direct_gap_eV": 1.65, "density_g_per_cm3": 5.25, "volume_Å3_per_atom": 15.93, "magnetic_order": "none", "dimensions_of_bonding": 3, "is_polar": false, "nearest_neighbours_Å": {"As–O": 1.69, "Ce–O": 2.14, "Ag–O": 2.21}, "neighbours": {"Ag": "7 O (3 at 2.21 to 2.47 and 4 at 2.93 to 2.97 Å)", "Ce": "6 O (2 at 2.14, 2 at 2.31 and 2 at 2.32 Å) [CeO₆ octahedron]", "As": "4 O at 1.69 Å [AsO₄ tetrahedron, angles 104 to 112°]", "O1": "2 Ce at 2.14 Å and 1 Ag at 2.21 Å", "O2": "1 As at 1.69 Å, 1 Ce at 2.32 Å and 2 Ag at 2.93 and 2.97 Å", "O3": "1 As at 1.69 Å, 1 Ce at 2.31 Å and 1 Ag at 2.47 Å"}, "shortest_distances_of_other_pairs_Å": {"Ag–As": 3.13, "Ag–Ce": 3.57}, "lowest_mixture_of_other_formulas": [{"formula": "Ce2O(AsO4)2", "space_group": "Cmce", "share_of_atoms": 0.542, "formation_energy_eV_per_atom": -2.423, "structure_is_by_analogy": true}, {"formula": "Ag3AsO4", "space_group": "C2/c", "share_of_atoms": 0.333, "formation_energy_eV_per_atom": -0.757, "structure_is_by_analogy": true}, {"formula": "CeO2", "space_group": "Fm-3m", "share_of_atoms": 0.125, "formation_energy_eV_per_atom": -3.718, "structure_is_from": "the Materials Project"}], "energy_above_that_mixture_meV_per_atom": 35}, "structure": {"cell": {"a": 7.648, "b": 9.182, "c": 8.028, "beta": 115.27}, "sites": [["Ag", "4e", 0, 0.3217, 0.25], ["Ce", "4a", 0, 0, 0], ["As", "4e", 0, 0.6628, 0.25], ["O", "4e", 0, 0.0807, 0.25], ["O", "8f", 0.08, 0.2314, 0.6253], ["O", "8f", 0.1742, 0.4511, 0.8912]], "relaxed_in": "r²SCAN", "before_relaxation": {"source": "a calculated one from the Alexandria database", "space_group": "C2/c", "cell": {"a": 8.165, "b": 9.175, "c": 8.244, "beta": 117.79}, "sites": [["Ag", "4e", 0, 0.3114, 0.25], ["Ce", "4a", 0, 0, 0], ["As", "4e", 0, 0.6529, 0.25], ["O", "4e", 0, 0.0716, 0.25], ["O", "8f", 0.0372, 0.2395, 0.5998], ["O", "8f", 0.1822, 0.4654, 0.8663]]}}, "notes_on_the_results": {"notes": ["DFT reaches this structure both by itself and after a learned potential has taken the relaxation's first steps. No distortion of lower symmetry was looked for, except any that an order of spins or orbitals brings, so the crystal may be unstable against one.", "Through its 7 O, Ag shares edges with 2 Ag, 4 Ce and 1 As, and corners with 4 As. Through its 6 O, Ce shares edges with 4 Ag, and corners with 2 Ce (Ce–O–Ce 139°) and 4 As. Through its 4 O, As shares an edge with 1 Ag, and corners with 4 Ag and 4 Ce.", "No moments survive from a start with parallel spins.", "The band gap is indirect, from a point near k = (0.67, 0, −0.66) to Γ. The least direct gap lies at a point near k = (0.68, 0, −0.67). Here k is in the reciprocal axes of the conventional cell."]}, "run_times": {"relaxation_and_ground_state": ["The learned potential PET-MAD, first guess at the structure, which DFT may not use (16 atoms): 16 s on 4 vCPUs (AMD EPYC).", "r²SCAN single point, 2 runs (16 atoms, 36 k-points, spin-polarised): 33 to 36 s each on 4 vCPUs (Intel Xeon).", "r²SCAN single point (16 atoms, 160 k-points): 11 s on 16 vCPUs (Intel Xeon).", "r²SCAN relaxation, 2 runs (16 atoms): 6 s (36 k-points, 6 steps) and 11 s (30 k-points, 7 steps) on 16 vCPUs.", "r²SCAN relaxation (16 atoms, 30 k-points, 2 steps): 20 s on 4 vCPUs (Intel Xeon).", "r²SCAN single point with band energies (16 atoms, 36 k-points, bands at 107 k-points): 8 s on 16 vCPUs (AMD EPYC).", "r²SCAN single point with band energies, 2 runs (16 atoms, 36 k-points): 16 s (bands at 20 k-points) and 20 s (bands at 16 k-points) on 4 vCPUs (Intel Xeon).", "Together these used 19 vCPU-minutes."]}}